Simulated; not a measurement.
{"formula": "K2Mg2Be3F12", "space_group": "P2_13", "property": "band gap", "method": {"name": "HSE06, without phonons or spin–orbit coupling, but for the values that name the coupling", "program": "dft"}, "notes": ["HSE06's band edges were sought on its k-mesh, at points where the ground state's bands lie at or near their edges, and where its own levels pointed to a narrower gap. So a place that symmetry doesn't fix is usually taken from those bands, and is only rough.", "Coordinates of k are in the reciprocal axes of the conventional cell."], "structure": {"cell": {"a": 9.854}, "sites": [["K", "4a", 0.0646, 0.0646, 0.0646], ["K", "4a", 0.2965, 0.2965, 0.2965], ["Mg", "4a", 0.5845, 0.5845, 0.5845], ["Mg", "4a", 0.8523, 0.8523, 0.8523], ["Be", "12b", 0.0406, 0.7288, 0.1267], ["F", "12b", 0.0022, 0.5806, 0.1526], ["F", "12b", 0.0176, 0.809, 0.2595], ["F", "12b", 0.0215, 0.9463, 0.7985], ["F", "12b", 0.0766, 0.1886, 0.7397]], "relaxed_in": "r²SCAN", "starting_structure": "a measured one from the Crystallography Open Database"}, "values": {"band_gap_eV": 9.47, "gap_type": "indirect, but nearly direct", "valence_top_at": "near k = (0.22, 0, 0)", "conduction_bottom_at": "Γ", "least_direct_gap_eV": 9.48, "least_direct_gap_at": "Γ", "band_gap_with_spin_orbit_eV": 9.47}, "ground_state": {"method": "r²SCAN", "program": "dft", "energy_above_hull_meV_per_atom": 1, "band_gap_eV": 8.08, "magnetic_order": "none"}, "notes_on_the_results": {"notes": ["At their nearest, the two edges' k-points lie 0.14 Å⁻¹ apart.", "Spin–orbit coupling doesn't change the gap in r²SCAN on this structure, and so is taken not to change HSE06's."], "on_the_method": {"known_error": "In our tests on 19 halides to which it gave over 6 eV, HSE06 was 2 eV narrower than the measured gap on average."}}, "run_times": {"this_property": ["HSE06 single point with band energies (76 atoms, 2×2×2 k-mesh, bands at 1 k-point): 50 s on 32 vCPUs (Intel Xeon).", "r²SCAN+SOC single point with band energies (76 atoms, 3×3×3 k-mesh, with a search for the band edges over many further k-points): 3.5 min on 16 vCPUs (AMD EPYC).", "Together these used 83 vCPU-minutes.", "Of these, the runs added for a study of the band edges with spin–orbit coupling (methods run: r²SCAN+SOC) used 56 vCPU-minutes.", "A calculation may also rest on runs that weren't added for it."]}}